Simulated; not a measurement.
{"formula": "K2SnSi6O15", "space_group": "P-1", "property": "band gap", "method": {"name": "HSE06, without phonons or spin–orbit coupling, but for the values that name the coupling", "program": "dft"}, "notes": ["HSE06's band edges were sought on its k-mesh, at points where the ground state's bands lie at or near their edges, and where its own levels pointed to a narrower gap. So a place that symmetry doesn't fix is usually taken from those bands, and is only rough.", "The change that spin–orbit coupling makes to the gap is from HSE06 made self-consistent with it.", "Coordinates of k are in the reciprocal axes of the conventional cell."], "structure": {"cell": {"a": 6.962, "b": 7.325, "c": 7.59, "alpha": 99.57, "beta": 105.78, "gamma": 112.98}, "sites": [["K", "2i", 0.2935, 0.7174, 0.8108], ["Sn", "1a", 0, 0, 0], ["Si", "2i", 0.1517, 0.8361, 0.3708], ["Si", "2i", 0.3053, 0.1946, 0.7463], ["Si", "2i", 0.3147, 0.4995, 0.3166], ["O", "1h", 0.5, 0.5, 0.5], ["O", "2i", 0.1078, 0.2775, 0.1981], ["O", "2i", 0.1156, 0.2675, 0.6591], ["O", "2i", 0.1894, 0.9151, 0.1946], ["O", "2i", 0.2191, 0.6513, 0.4005], ["O", "2i", 0.2773, 0.1113, 0.9238], ["O", "2i", 0.2928, 0.0166, 0.5779], ["O", "2i", 0.449, 0.6038, 0.1835]], "relaxed_in": "r²SCAN", "starting_structure": "a guess, made by putting other elements into another crystal's structure, and relaxing or resizing it with learned potentials"}, "values": {"band_gap_eV": 6.31, "gap_type": "indirect", "valence_top_at": "zone-boundary point k = (−0.5, 0.5, 0.5)", "conduction_bottom_at": "Γ", "least_direct_gap_eV": 6.62, "least_direct_gap_at": "near k = (0, 0.06, 0.03)", "band_gap_with_spin_orbit_eV": 6.31, "least_direct_gap_with_spin_orbit_eV": 6.62}, "ground_state": {"method": "r²SCAN", "program": "dft", "energy_above_hull_meV_per_atom": 0, "band_gap_eV": 5.17, "band_gap_with_spin_orbit_eV": 5.17, "magnetic_order": "none"}, "notes_on_the_results": {"on_the_method": {"known_error": "In our tests on 19 crystals other than halides to which it gave over 6 eV, HSE06 missed the measured gap, mostly an edge of absorption, by 0.65 eV on average, and was usually too narrow."}}, "run_times": {"this_property": ["HSE06 single point with band energies, 2 runs (24 atoms): 26 s (3×3×3 k-mesh, bands at 8 k-points) and 28 s (18 k-points, bands at 2 k-points) on 16 vCPUs (Intel Xeon).", "HSE06+SOC single point with band energies (24 atoms, 18 k-points, bands at 2 k-points): 81 s on 32 vCPUs (Intel Xeon).", "Together these used 58 vCPU-minutes."]}}